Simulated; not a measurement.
{"formula": "Ca3Pt4Al7", "space_group": "C2/m", "property": "electric field gradients and quadrupole couplings", "method": {"name": "r²SCAN", "program": "dft", "known_error": "These runs use's own PAW data, which differ from the ground state's."}, "notes": ["The gradients are for atoms at rest. Vzz is the tensor's principal value of largest size. A coupling is the size of eQVzz/h, for the isotope's tabulated quadrupole moment Q (Stone, IAEA, INDC(NDS)-0833, 2021). A site's number counts its element's sites in the structure's order.", "Spin–orbit coupling is left out, which can move the gradients at and beside Pt. In our tests it moved some heavy elements' by next to nothing, and Bi's in Bi₂Se₃ by over half."], "values": {"sites": {"Ca1": {"Vzz_1e21_V_per_m2": 1.66, "asymmetry": 0.36, "isotope": "43Ca", "quadrupole_coupling_size_MHz": 1.64, "highest_NQR_line_MHz": 0.347}, "Ca2": {"Vzz_1e21_V_per_m2": 2.69, "asymmetry": 0.22, "isotope": "43Ca", "quadrupole_coupling_size_MHz": 2.66, "highest_NQR_line_MHz": 0.566}, "Pt1": {"Vzz_1e21_V_per_m2": 30.0, "asymmetry": 0.6, "Vzz_axis": "at 80° to its shortest bond (to Al)"}, "Pt2": {"Vzz_1e21_V_per_m2": -14.5, "asymmetry": 0.73, "Vzz_axis": "at 30° to its shortest bond (to Al)"}, "Al1": {"Vzz_1e21_V_per_m2": -2.02, "asymmetry": 0.27, "isotope": "27Al", "quadrupole_coupling_size_MHz": 7.17, "highest_NQR_line_MHz": 2.12}, "Al2": {"Vzz_1e21_V_per_m2": 2.47, "asymmetry": 0.27, "isotope": "27Al", "quadrupole_coupling_size_MHz": 8.76, "highest_NQR_line_MHz": 2.59}, "Al3": {"Vzz_1e21_V_per_m2": 1.38, "asymmetry": 0.46, "isotope": "27Al", "quadrupole_coupling_size_MHz": 4.89, "highest_NQR_line_MHz": 1.41}, "Al4": {"Vzz_1e21_V_per_m2": 2.34, "asymmetry": 0.7, "isotope": "27Al", "quadrupole_coupling_size_MHz": 8.28, "highest_NQR_line_MHz": 2.3}}}, "structure": {"cell": {"a": 15.522, "b": 4.278, "c": 9.389, "beta": 124}, "sites": [["Ca", "2a", 0, 0, 0], ["Ca", "4i", 0.3053, 0, 0.3003], ["Pt", "4i", 0.1151, 0, 0.8347], ["Pt", "4i", 0.3386, 0, 0.7141], ["Al", "2c", 0, 0, 0.5], ["Al", "4i", 0.1558, 0, 0.4236], ["Al", "4i", 0.3171, 0, 0.9758], ["Al", "4i", 0.497, 0, 0.704]], "relaxed_in": "r²SCAN", "starting_structure": "a calculated one from the Alexandria database"}, "ground_state": {"method": "r²SCAN", "program": "dft", "energy_above_hull_meV_per_atom": 48, "magnetic_order": "none"}, "notes_on_the_results": {"notes": ["By Löwdin's projections in the DFT code, Pt1's d orbitals hold 9.09 electrons, and dxy + dx²−y² − (dxz + dyz)/2 − dz² is −0.10, with z along the axis of Vzz; Pt2's d orbitals hold 9.08 electrons, and dxy + dx²−y² − (dxz + dyz)/2 − dz² is +0.05, with z along the axis of Vzz. These counts move charge from anions to cations, so they compare only between sites with like neighbours, and to about 0.03 electron. A positive imbalance makes Vzz more positive, but uneven p orbitals, which aren't counted, often outweigh it.", "The gradient at Pt1 and Pt2 is what is left of large parts that cancel.", "At Ca1, Ca2, Al1, Al2, Al3 and Al4, a coarser mesh of k-points may change the gradient by up to a quarter, or by 0.04 × 10²¹ V/m² where it is small.", "We haven't compared a gradient at Pt1 and Pt2 with measurement, so the known error doesn't cover it."]}, "run_times": {"this_property": ["r²SCAN single point with electric field gradients (14 atoms, 756 k-points): 87 s on 4 vCPUs (Intel Xeon).", "r²SCAN single point with electric field gradients on a coarser k-mesh as a check (14 atoms, 400 k-points): 94 s on 4 vCPUs (Intel Xeon).", "r²SCAN single point (14 atoms, 400 k-points): 15 s on 16 vCPUs (AMD EPYC).", "Together these used 16 vCPU-minutes."]}}